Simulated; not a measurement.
{"formula": "Y2MgGeC", "space_group": "P4/mmm", "property": "plasma frequency and Fermi velocity", "method": {"name": "r²SCAN", "program": "The DFT code and BoltzTraP2 26.3.1", "known_error": "In our tests on 28 metals, its plasma frequencies missed the measured ones by 13% in the median and were mostly too high, most of all in the magnets Fe and FeSn, at 1.7 and 2.6 times the measured."}, "notes": ["BoltzTraP2 interpolated the bands from 484 irreducible k-points. The sums over the Fermi surface are at 300 K, without spin–orbit coupling. The plasma frequency is Drude's, unscreened. All electrons are taken to have one mean free path λ, which isn't calculated. Correlations that make electrons heavier are left out."], "values": {"plasma_frequency_eV": 1.81, "rms_fermi_velocity_1e5_m_per_s": 5.6, "resistivity_times_mean_free_path_1e-16_ohm_m2": 86.2, "lowest_plasma_frequency_eV": 1.73, "highest_plasma_frequency_eV": 1.97, "resistivity_times_mean_free_path_along_best_axis_1e-16_ohm_m2": 71.6, "resistivity_times_mean_free_path_along_worst_axis_1e-16_ohm_m2": 96.0}, "structure": {"cell": {"a": 4.864, "c": 4.275}, "sites": [["Y", "2e", 0, 0.5, 0.5], ["Mg", "1a", 0, 0, 0], ["Ge", "1c", 0.5, 0.5, 0], ["C", "1b", 0, 0, 0.5]], "relaxed_in": "r²SCAN", "starting_structure": "a calculated one from the Alexandria database"}, "ground_state": {"method": "r²SCAN", "program": "dft", "energy_above_hull_meV_per_atom": 55, "magnetic_order": "none"}, "notes_on_the_results": {"notes": ["The plasma frequency is 1.73 eV in the ab plane and 1.97 along c, with a root mean square of 1.81. On their own k-mesh, these sums have 0.081 states per eV and atom at the Fermi level.", "The resistivity times λ is 96.0 × 10⁻¹⁶ Ω m² in the ab plane and 71.6 along c, with a harmonic mean of 86.2."]}, "run_times": {"this_property": ["r²SCAN single point with band energies, 4 runs (5 atoms, 432 k-points): from 8 s (bands at 80 k-points) to 14 s (bands at 320 k-points) on 4 vCPUs (Intel Xeon), summing to 49 s.", "r²SCAN single point with band energies (5 atoms, 432 k-points, bands at 484 k-points): 8 s on 16 vCPUs (Intel Xeon).", "BoltzTraP2, band interpolation and Boltzmann transport, 3 runs (5 atoms, 4 bands): from 4 s (80 irreducible k-points) to 5 s (484 irreducible k-points) on 4 vCPUs (Intel Xeon), summing to 13 s.", "Together these used 6.3 vCPU-minutes."]}}